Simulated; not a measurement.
{"formula": "Y2AgF7", "space_group": "R-3m", "property": "Seebeck coefficient against doping and temperature", "of": {"carriers": "electrons"}, "method": {"name": "Boltzmann equation at a constant relaxation time, on r²SCAN's bands with spin–orbit coupling", "program": "The DFT code and BoltzTraP2 26.3.1", "known_error": "In our only tests with gaps over 1 eV in r²SCAN, on three oxides and TiCoSb, whose gaps reach 2.2 eV, it fell short of all 14 measured coefficients, typically by a third. Our checks add no k-points between the lines that a note describes, so a value can occasionally be off by several times what they show, above all where many bands cross near an edge, as in a supercell."}, "notes": ["Each mass is that of one parabolic band with as many electrons and the same conductivity or Seebeck coefficient.", "While one sign of carrier conducts, the coefficient depends on how the relaxation time changes with energy, and not on its length. The second set of values has scattering in proportion to the density of states, which in doped crystals missed measurements by more, nearly always falling short, and sometimes had the wrong sign.", "The highest power factor is sought among the dopings of 10¹⁷ to 10²¹ per cm³ that give the coefficient the carriers' own sign, and leave the Fermi level within 0.5 eV of the gap.", "Doping only moves the Fermi level in the static crystal's bands, which is crude at 10²¹ per cm³. Phonon drag and polarons are left out, and whether the crystal can be so doped or so heated isn't calculated.", "The remaining notes are on the crystal's structure and ground state.", "r²SCAN puts Cu's and Ag's filled d levels too high, so such a compound's gap is typically 1 to 2 eV too narrow, and can close."], "caution": "Some of these results are doubtful; see the notes after them.", "structure": {"cell": {"a": 3.937, "c": 32.615}, "sites": [["Ag", "3a", 0, 0, 0], ["Y", "6c", 0, 0, 0.4331], ["F", "3b", 0, 0, 0.5], ["F", "6c", 0, 0, 0.0848], ["F", "6c", 0, 0, 0.2194], ["F", "6c", 0, 0, 0.3672]], "relaxed_in": "r²SCAN", "starting_structure": "a calculated one, made by putting other elements into a structure from the Materials Project or the Crystallography Open Database and relaxing it with the learned potential PET-OMat"}, "values": {"net_doping_per_cm3": [1e+18, 1e+19, 1e+20, 1e+21], "seebeck_coefficient_microvolt_per_K": {"300 K": [-484, -290, -120, -19], "600 K": [-572, -375, -185, -38], "900 K": [-616, -418, -224, -56]}, "seebeck_coefficient_with_scattering_by_density_of_states_microvolt_per_K": {"300 K": [-430, -238, -87, -17], "600 K": [-533, -337, -160, -35], "900 K": [-590, -393, -205, -52]}, "seebeck_coefficient_by_axis_microvolt_per_K": {"a": {"300 K": [-490, -296, -126, -19], "600 K": [-578, -381, -190, -38], "900 K": [-622, -423, -228, -57]}, "c": {"300 K": [-446, -249, -64, 6], "600 K": [-506, -308, -112, 11], "900 K": [-540, -341, -143, 11]}}, "conductivity_over_relaxation_time_1e18_per_ohm_m_s": {"300 K": [0.032, 0.32, 3.0, 26], "600 K": [0.03, 0.3, 2.9, 26], "900 K": [0.029, 0.29, 2.8, 26]}, "conductivity_over_relaxation_time_by_axis_1e18_per_ohm_m_s": {"a": {"300 K": [0.042, 0.42, 4.1, 38], "600 K": [0.041, 0.41, 4.1, 38], "900 K": [0.041, 0.41, 4.0, 38]}, "c": {"300 K": [0.013, 0.13, 0.84, 0.91], "600 K": [0.008, 0.077, 0.58, 0.92], "900 K": [0.0054, 0.053, 0.43, 0.91]}}, "fermi_level_above_the_conduction_band_bottom_eV": {"300 K": [-0.08, -0.02, 0.07, 0.41], "600 K": [-0.22, -0.1, 0.05, 0.41], "900 K": [-0.37, -0.19, 0.01, 0.41]}, "conductivity_mass_in_electron_masses": {"300 K": [0.87, 0.88, 0.93, 1.1], "600 K": [0.94, 0.94, 0.97, 1.1], "900 K": [0.98, 0.98, 1.0, 1.1]}, "seebeck_mass_in_electron_masses": {"300 K": [0.93, 0.94, 0.97, 0.63], "600 K": [0.92, 0.92, 0.9, 0.63], "900 K": [0.86, 0.86, 0.84, 0.63]}, "highest_power_factor_over_relaxation_time_1e10_W_per_m_K2_s": {"300 K": 4.4, "600 K": 10, "900 K": 16}, "doping_at_that_power_factor_per_cm3": {"300 K": 8e+19, "600 K": 1e+20, "900 K": 2e+20}, "seebeck_coefficient_at_that_power_factor_microvolt_per_K": {"300 K": -134, "600 K": -158, "900 K": -165}, "gap_of_these_bands_eV": 2.99}, "ground_state": {"method": "r²SCAN", "program": "dft", "energy_above_hull_meV_per_atom": 64, "magnetic_order": "none"}, "notes_on_the_results": {"notes": ["The bands have a gap of 2.99 eV, against a gap of 3.13 eV without spin–orbit coupling.", "Within 0.3 eV of their bottom, the conduction bands have minima at Γ (one valley).", "The sums count the calculated bands' states within 1.2 eV of the band edges, with BoltzTraP2's limit on the Fermi function's argument (fd._FD_XMAX) set to 60. For the second set, our script finds the mean squared velocity at each energy in bins of 0.005 meV, on up to eight randomly shifted k-meshes.", "BoltzTraP2 interpolated the bands from 344 k-points that symmetry leaves distinct, and misses further points near the edges by about 1 meV. The crystal's lattice planes lie up to 10.9 Å apart, so each k-point near a band edge was put on a line of 16 across the zone, at right angles to those planes. As a check, the sums were repeated with lines of half as many, and with a Fourier series that is smoother from one line to the next, each time with other random shifts. That changes the given tables of Seebeck coefficients and conductivities by 1% or less, with a coefficient's size taken as at least 86 μV/K and at most 500.", "The values without an axis are for grains of all orientations side by side. It can conduct under 5% as well along c as it does at best, so the coefficient there is of little use."]}, "run_times": {"this_property": ["r²SCAN+SOC single point with band energies, 2 runs (10 atoms, 100 k-points): 7 s (bands at 37 k-points) and 9 s (bands at 42 k-points) on 16 vCPUs.", "r²SCAN+SOC single point with band energies, 2 runs (10 atoms, 100 k-points): 56 s (bands at 148 k-points) and 62 s (bands at 147 k-points) on 4 vCPUs (Intel Xeon).", "BoltzTraP2, band interpolation and Boltzmann transport, 3 runs (10 atoms, 6 bands): from 11 s (176 irreducible k-points) to 16 s (344 irreducible k-points) on 4 vCPUs (AMD EPYC), summing to 39 s.", "BoltzTraP2, band interpolation and search for valleys (10 atoms, 6 bands, 55 irreducible k-points): 3 s on 4 vCPUs (AMD EPYC).", "Together these used 15 vCPU-minutes."]}}